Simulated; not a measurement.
{"subject": "Si₃Ge with P on 0.694% of the Si sites (2.5×10²⁰ cm⁻³)", "series": ["Dopants on 0.694% of the Si sites of Si₃Ge (2.5×10²⁰ cm⁻³)", "P on Si in Si₃Ge"], "host": {"name": "Si₃Ge", "space_group": "P-4m2", "conventional_vectors_ang": {"a": [0.0, -3.886, 0.0], "b": [3.886, 0.0, 0.0], "c": [0.0, 0.0, 5.493]}, "about": "Its lattice was relaxed beforehand in our DFT code, with r²SCAN. It's an ordered model of an alloy whose real crystals are usually disordered.", "conduction_edge_at": "M", "valence_edge_at": "Γ"}, "cell": {"about": "One neutral dopant in a periodic cell with the undoped lattice, so the dopants form an ordered array, all of them substitutional, with no pairs, clusters or compensating defects. It doesn't show whether so much can be dissolved, or how much of it would be active in a real sample. In particular, one neutral dopant can't form a negative DX centre by taking another's electron.", "formula": "Ge48Si143P", "nearest_dopants_apart_ang": 15.5, "vectors_ang": [[15.542, 0.0, 0.0], [0.0, 15.542, 0.0], [0.0, 0.0, 16.478]]}, "structure": {"method": "r²SCAN in VASP 6.6.1 (our patched build), on a k-mesh of 3×3×3, through Γ, with our own optimiser. PBEsol first relaxed 12 starts with no symmetry in a cell of 64 atoms: the dopant on each of the 2 distinct sites, and on the best one or two, with its neighbours moved out or in, with a bond broken in either of two ways, and shaken. r²SCAN then relaxed the lowest few there, each with the symmetry that it nearly had, and the best once more with no symmetry and a bond stretched. The lowest, and up to three others that might be lower at this concentration, were then relaxed in this cell. A form with less symmetry is taken only if it's lower by about 0.03 eV. In r²SCAN, a dopant whose valence differs from the replaced atom's began with a moment, and unless one is given lost it, or was lower without it. A hybrid's own relaxation, which wasn't run, might trap a carrier that this leaves free.", "site": "Si 1c, beside 4 Si", "point_group": "-42m", "keeps_the_site's_symmetry": true, "dopant's_move_ang": 0.0, "bonds_ang": ["Si 2.352", "Si 2.352", "Si 2.352", "Si 2.352"], "the_replaced_atom's_bonds_ang": ["Si 2.362", "Si 2.362", "Si 2.362", "Si 2.362"], "atoms_near_the_dopant_ang": ["P 0.000 0.000 0.000", "Si -1.935 0.000 -1.337", "Si 0.000 -1.935 1.337", "Si 0.000 1.935 1.337", "Si 1.935 0.000 -1.337", "Ge -1.926 -1.952 -2.740", "Ge -1.952 -1.926 2.740", "Ge -1.926 1.951 -2.740", "Ge -1.952 1.926 2.740", "Ge 1.926 -1.952 -2.740", "Ge 1.951 -1.926 2.740", "Ge 1.926 1.951 -2.740", "Ge 1.951 1.926 2.740", "Si 0.000 3.882 -0.018", "Si 0.000 -3.882 -0.018", "Si 3.882 0.000 0.018", "Si -3.882 0.000 0.018"], "other_forms": [{"energy_over_it_eV": 0.02, "site": "Si 2g, beside 2 Si and 2 Ge", "point_group": "mm2", "keeps_the_site's_symmetry": true, "dopant's_move_ang": 0.0, "bonds_ang": ["Si 2.344", "Si 2.344", "Ge 2.416", "Ge 2.416"]}], "notes": ["Another site or form lies close, and the other methods might prefer it."]}, "lattice_strain": {"no_result": "It's left out, as this cell's k-mesh is too coarse. "}, "bands": {"method": "Each method is a self-consistent run in VASP 6.6.1 (our patched build) on the structure above, with a Gaussian smearing of 0.08 eV and no spin–orbit coupling. Our own script unfolds its orbitals by projecting them on the host's Bloch states. A doped cell's band edge is where most of the weight of the host's edge state has gone, so the dopant's own states may lie in the gap beyond it. Where the dopant splits degenerate states, an edge or valley is the mean of those that fold onto one k-point of the cell. Changes are from the same cell with no dopant, and an edge's own shift is against the mean potential at the cores of the host's atoms beyond the dopant's neighbours. A share on an atom is that of the weight within all the atoms' spheres. Carriers count as free where over half of their orbital (or 35%, if that gives a whole number of them) lies on the host's few states nearest the edge, or nearly all on its nearest dozen, and the edge itself holds some. Two filled orbitals that share one such state evenly count as one. The plane waves reach 330 eV, with the PAW files Ge_GW, P_GW and Si_GW. The undoped host's Fermi surface for that many carriers comes from fine k-meshes of its primitive cell, in the same method, at 0 K, and gives the rigid bands' values. The unfolded band's shift and slope at 2 pairs of k-points then give the values with the dopant, and those with the same carriers in a uniform background in its place. Those points lie away from the array's Bragg planes, on HSE06's surface for the nearest of 0.5, 1, 2 or 3 carriers in the cell. An ordered array also slows an orbital just by mixing in the host's states that it folds nearby, as a random alloy wouldn't. So the slope is divided by that which the same mixture of up to 14 of the nearest would have in the rigid bands. The Fermi level and the edges keep the array's repulsion between those states, except among nearly level ones, whose mean is taken. The optical mass is ne²/ε₀ωp², with ωp unscreened, so a measured plasma edge lies lower by about √ε∞. It has no enhancement by phonons. None of these functionals has the carriers' dynamical screening, which narrows a real doped crystal's gap, and only the hybrid has part of their exchange. The array folds host states near the conduction edge onto each other, and the dopant's self-consistent potential mixes them. The scattering potential is the root-mean-square matrix element between those that first become nearly level, about 0.18 eV from the edge and 0.38 Å⁻¹ apart, times the cell's volume. Where a second band is nearly level at the same wavevector, the mean includes the element with it too, which may be zero by symmetry. In the Born approximation the rate of scattering between them goes as its square. It isn't a mobility, and says nothing of scattering between other states. It's left out where the dopant mixes them strongly with further levels.", "known_error": "The masses missed our check against measured plasma energies: for 10 pairs of host and dopant, HSE06's median error was 32%, and the meta-GGAs' 19 to 34%. In HSE06, Mo in In₂O₃ got no mass, and counts as a miss. P in Ge was within 1%, Sn in In₂O₃ about 10% too light, C in GaAs 45% too heavy, and Nb in SrTiO₃ 65% too light. Two labs' masses for Al in ZnO themselves differ by a factor of 1.8. The rise of the absorption edge, or of the Fermi level over the valence edge, missed our check: for 10 donors in oxides and GaN, HSE06's was always above the measured one, by a median of 0.24 eV, or 82%, and the meta-GGAs' by 0.23 to 0.29 eV. It had the right order in 39 of the 41 pairs of one lab's samples that differ by over 0.05 eV. The gap's narrowing by carriers missed our check: for Si in β-Ga₂O₃ and Zn in GaAs, HSE06 gave only about 12% of that inferred from measurements, and the meta-GGAs about 5%. In our tests on F in ZnO and Al in Si, a cutoff of 620 eV with finer grids moved the meta-GGAs' change of gap, Fermi level and mass by at most 1%. For Al in 54 atoms of Si, a finer k-mesh moved HSE06's by 3%, 1% and under 1%. The array's shape matters. For 147 dopants in two shapes of cell, scaled to one concentration, r²SCAN's change of gap differed by a median of 0.012 eV (28% of it), and for one in ten by over 0.04 eV, or more than its own size. Between two shapes of cell, for 120 donors and acceptors in r²SCAN, the dopant's effect on the Fermi level differed by a median of 0.006 eV (2% of its depth), and for one in ten by over 0.04 eV (9%). Its effect on the mass differed by under 4% of the mass for nine in ten. ", "r²SCAN, a meta-GGA": {"k_mesh": "3×3×3, through Γ", "spin": "It was run without spin.", "outcome": "Each dopant gives 1 free electron to the host's conduction band, or 2.5×10²⁰ cm⁻³.", "undoped_gap_eV": 0.553, "gap_change_eV": -0.002, "conduction_edge": {"shift_eV": -0.016, "weight_kept_percent": 100, "on_the_dopant_percent": 0.4}, "valence_edge": {"shift_eV": -0.014, "weight_kept_percent": 98, "on_the_dopant_percent": 0.3}, "next_valleys": [{"band": "conduction", "at": "0.33 of the way from Γ to Z", "from_the_edge_when_undoped_eV": 0.189, "change_eV": -0.018}], "free_electrons": {"with_the_dopant": {"fermi_level_above_the_conduction_edge_eV": 0.253, "fermi_level_above_the_valence_edge_eV": 0.803, "optical_mass_in_electron_masses": 0.433, "unscreened_plasma_energy_eV": 0.894}, "undoped_in_a_uniform_background": {"gap_change_eV": 0.0, "fermi_level_above_the_conduction_edge_eV": 0.252, "optical_mass_in_electron_masses": 0.434, "unscreened_plasma_energy_eV": 0.893}, "undoped_with_rigid_bands": {"fermi_level_above_the_conduction_edge_eV": 0.253, "optical_mass_in_electron_masses": 0.434, "optical_mass_by_axis": {"across c": 0.519, "along c": 0.327}, "unscreened_plasma_energy_eV": 0.893, "states_at_the_fermi_level_per_eV_cm3": 2.5e+21}, "rigid_bands'_change_with_spin_orbit_coupling": {"fermi_level's_depth_eV": 0.0, "optical_mass_percent": 0}}, "band_at_the_fermi_surface": {"slope_over_the_undoped_band's": 1.0, "at_each_pair_of_k_points": [1.0, 1.0], "with_only_the_seven_nearest_put_down_to_the_array": 1.0, "with_the_array's_own_slowing": 1.0, "weight_kept_percent": 99, "on_the_dopant_percent": 0.6, "mostly_in_its_shell": "d", "on_the_replaced_atom_when_undoped_percent": 0.2}, "scattering_potential_for_electrons_eV_ang3": 14.0}, "TASK, a meta-GGA made for band gaps": {"k_mesh": "3×3×3, through Γ", "spin": "It was run without spin.", "outcome": "Each dopant gives 1 free electron to the host's conduction band, or 2.5×10²⁰ cm⁻³.", "undoped_gap_eV": 0.756, "gap_change_eV": -0.011, "conduction_edge": {"shift_eV": -0.027, "weight_kept_percent": 100, "on_the_dopant_percent": 0.5}, "valence_edge": {"shift_eV": -0.016, "weight_kept_percent": 98, "on_the_dopant_percent": 0.3}, "next_valleys": [{"band": "conduction", "at": "0.33 of the way from Γ to Z", "from_the_edge_when_undoped_eV": 0.254, "change_eV": -0.016}], "free_electrons": {"with_the_dopant": {"fermi_level_above_the_conduction_edge_eV": 0.299, "fermi_level_above_the_valence_edge_eV": 1.044, "optical_mass_in_electron_masses": 0.445, "unscreened_plasma_energy_eV": 0.882}, "undoped_in_a_uniform_background": {"gap_change_eV": -0.01, "fermi_level_above_the_conduction_edge_eV": 0.299, "optical_mass_in_electron_masses": 0.445, "unscreened_plasma_energy_eV": 0.882}, "undoped_with_rigid_bands": {"fermi_level_above_the_conduction_edge_eV": 0.297, "optical_mass_in_electron_masses": 0.447, "optical_mass_by_axis": {"across c": 0.557, "along c": 0.321}, "unscreened_plasma_energy_eV": 0.88, "states_at_the_fermi_level_per_eV_cm3": 2.2e+21}}, "band_at_the_fermi_surface": {"slope_over_the_undoped_band's": 1.0, "at_each_pair_of_k_points": [1.01, 1.0], "with_only_the_seven_nearest_put_down_to_the_array": 1.0, "with_the_array's_own_slowing": 1.0, "weight_kept_percent": 99, "on_the_dopant_percent": 0.6, "mostly_in_its_shell": "d", "on_the_replaced_atom_when_undoped_percent": 0.2}, "scattering_potential_for_electrons_eV_ang3": 6.0}, "LAK, a meta-GGA made for gaps and bonding": {"k_mesh": "3×3×3, through Γ", "spin": "It was run without spin.", "outcome": "Each dopant gives 1 free electron to the host's conduction band, or 2.5×10²⁰ cm⁻³.", "undoped_gap_eV": 0.929, "gap_change_eV": -0.002, "conduction_edge": {"shift_eV": -0.016, "weight_kept_percent": 100, "on_the_dopant_percent": 0.5}, "valence_edge": {"shift_eV": -0.014, "weight_kept_percent": 98, "on_the_dopant_percent": 0.3}, "next_valleys": [{"band": "conduction", "at": "0.33 of the way from Γ to Z", "from_the_edge_when_undoped_eV": 0.156, "change_eV": -0.024}], "free_electrons": {"with_the_dopant": {"fermi_level_above_the_conduction_edge_eV": 0.225, "fermi_level_above_the_valence_edge_eV": 1.151, "optical_mass_in_electron_masses": 0.448, "unscreened_plasma_energy_eV": 0.88}, "undoped_in_a_uniform_background": {"gap_change_eV": 0.002, "fermi_level_above_the_conduction_edge_eV": 0.225, "optical_mass_in_electron_masses": 0.449, "unscreened_plasma_energy_eV": 0.878}, "undoped_with_rigid_bands": {"fermi_level_above_the_conduction_edge_eV": 0.226, "optical_mass_in_electron_masses": 0.448, "optical_mass_by_axis": {"across c": 0.513, "along c": 0.358}, "unscreened_plasma_energy_eV": 0.879, "states_at_the_fermi_level_per_eV_cm3": 2.7e+21}}, "band_at_the_fermi_surface": {"slope_over_the_undoped_band's": 1.0, "at_each_pair_of_k_points": [1.0, 1.0], "with_only_the_seven_nearest_put_down_to_the_array": 1.0, "with_the_array's_own_slowing": 1.0, "weight_kept_percent": 99, "on_the_dopant_percent": 0.7, "mostly_in_its_shell": "d", "on_the_replaced_atom_when_undoped_percent": 0.3}, "scattering_potential_for_electrons_eV_ang3": 6.0}, "no_result": {"HSE06": "It wasn't run in this cell."}, "agreement": "The methods agree on the number of free carriers. At the undoped lattice the gap changes by no more than 0.01 eV in r²SCAN and LAK, and narrows in TASK. Against the rigid bands', the optical mass changes by no more than 8% in r²SCAN, TASK and LAK."}, "run_times": ["PBEsol relaxation of a doped cell in VASP, 12 runs (64 atoms): 214 to 489 s each on 8 vCPUs (AMD EPYC, Intel Xeon).", "r²SCAN relaxation of a doped cell in VASP (64 atoms): 371 s on 16 vCPUs (Intel Xeon).", "r²SCAN relaxation of a doped cell in VASP, 4 runs (64 to 192 atoms): 568 to 3,351 s each on 32 vCPUs (AMD EPYC, Intel Xeon).", "r²SCAN bands of the doped cell in VASP (192 atoms): 1,231 s on 32 vCPUs (AMD EPYC).", "r²SCAN bands of the undoped cell in VASP (192 atoms): 1,219 s on 32 vCPUs (AMD EPYC).", "r²SCAN bands of the undoped cell with carriers in a uniform background in VASP (192 atoms): 1,813 s on 32 vCPUs (Intel Xeon).", "TASK bands of the doped cell in VASP (192 atoms): 2,305 s on 32 vCPUs (AMD EPYC).", "TASK bands of the undoped cell in VASP (192 atoms): 1,867 s on 32 vCPUs (Intel Xeon).", "TASK bands of the undoped cell with carriers in a uniform background in VASP (192 atoms): 1,649 s on 32 vCPUs (AMD EPYC).", "LAK bands of the doped cell in VASP (192 atoms): 1,746 s on 32 vCPUs (Intel Xeon).", "LAK bands of the undoped cell in VASP (192 atoms): 1,944 s on 32 vCPUs (AMD EPYC).", "LAK bands of the undoped cell with carriers in a uniform background in VASP (192 atoms): 1,388 s on 32 vCPUs (Intel Xeon).", "r²SCAN stress of the doped cell in VASP (192 atoms): 2,022 s on 32 vCPUs (AMD EPYC).", "r²SCAN stress of the undoped cell in VASP (192 atoms): 2,603 s on 32 vCPUs (AMD EPYC)."]}